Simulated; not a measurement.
{"formula": "YOF", "space_group": "Pnma", "property": "point defect", "of": {"defect": "F vacancy"}, "method": {"name": "HSE06 supercell at one k-point, with the atoms held where r²SCAN left them after a search in PBEsol, and corrected for its size", "program": "VASP 6.6.1, with our DFT code for the band gap and the permittivities, and pydefect 0.10.1 for the correction", "known_error": "Seven anion vacancies' levels were 0.5 eV from measured ones on average."}, "notes": ["Charges from +1 to −3 were calculated, in a supercell of 96 atoms whose images lie 11.0 Å apart. There, at one mean-value k-point, away from Γ, VASP relaxed twelve defect structures with PBEsol, and then, with r²SCAN, the best at each charge that the defect held. A relaxation stops, often at its first step in the second functional, once it is predicted to gain under 4 meV more in the first or 8 meV in the second, and that gain is counted. One that runs out of steps may have up to 50 meV left. The size correction (after Kumagai and Oba) uses a static permittivity of 8.4 to 13.8 by axis.", "Each charge's spin was chosen at a k-point that splits degenerate levels, and in PBEsol unless another came close there, so a higher one may be the true one.", "The remaining notes are on the crystal's structure and ground state.", "The gap in r²SCAN is typically 20 to 30% too narrow, by our tests."], "caution": "Some of these results are doubtful; see the notes after them.", "structure": {"cell": {"a": 10.961, "b": 3.697, "c": 4.064}, "sites": [["Y", "4c", 0.1014, 0.25, 0.2467], ["O", "4c", 0.0165, 0.25, 0.7449], ["F", "4c", 0.2736, 0.25, 0.5884]], "relaxed_in": "r²SCAN", "starting_structure": "a calculated one from the Alexandria database"}, "values": {"host_band_gap_eV": 6.66, "stable_charges": [1, 0, -1], "further_charges_may_be_stable": true, "transition_levels": [{"charges": "+1/0", "above_valence_band_eV": 4.52, "below_conduction_band_eV": 2.14}, {"charges": "0/-1", "above_valence_band_eV": 5.27, "below_conduction_band_eV": 1.39}]}, "ground_state": {"method": "r²SCAN", "program": "our DFT code", "energy_above_hull_meV_per_atom": 19, "magnetic_order": "none"}, "notes_on_the_results": {"notes": ["VASP then ran HSE06 on five of the defect's structures and on the perfect cell, with the atoms held. Those are the states that were stable in r²SCAN or might become so, and the hybrid hasn't tested any other charge. The valence-band top is the perfect cell's highest level, moved by r²SCAN's step from its k-point to the true top, and the gap of 6.7 eV is HSE06's by our DFT code.", "The study in r²SCAN has these doubts. A charge more negative than −1 would be unusual for this defect, and isn't counted. With the Fermi level at the conduction-band bottom, O on F's site and a distant vacancy of O together cost 1.3 eV less, so there this vacancy may turn into such a pair. Whether a charge more negative than −1 is stable isn't known, since that turns on an energy that this method can't give. The hybrid ran only on its structures, so a level beside a charge of −2 isn't settled here either.", "As the Fermi level rises through the gap, the defect's charge seems to go from +1 to 0, then −1, then −2, then −3. (+1/0) lies 4.52 eV above the valence-band top and 2.14 eV below the conduction-band bottom. (0/−1) lies 5.27 eV above the valence-band top and 1.39 eV below the conduction-band bottom. (−1/−2) isn't settled, and came out 6.43 eV above the valence-band top and 0.23 eV below the conduction-band bottom. (−2/−3) isn't settled, and came out 6.52 eV above the valence-band top and 0.14 eV below the conduction-band bottom.", "Counting from the valence-band top, the study from r²SCAN's energies, in the same gap, has (+1/0) at 4.40 eV; (0/−1) at 5.23 eV; (−1/−2) at 6.30 eV; (−2/−3) at 6.38 eV. Not all of that study's levels are settled.", "At a charge of +1, its 3 nearest Y (at first 2.34 to 2.39 Å away) move about 0.1 Å outwards, its nearest O (at first 2.75 Å away) moves about 0.25 Å inwards, and its 4 nearest F (at first 2.80 Å away) move about 0.25 Å inwards. At a charge of 0, with one unpaired electron and 73% of the atoms' spin on three Y, its 3 nearest Y (at first 2.34 to 2.39 Å away) move by under 0.05 Å on average, its nearest O (at first 2.75 Å away) moves about 0.05 Å inwards, and its 4 nearest F (at first 2.80 Å away) move by under 0.05 Å on average. At a charge of −1, its 3 nearest Y (at first 2.34 to 2.39 Å away) move about 0.05 Å inwards, its nearest O (at first 2.75 Å away) moves about 0.05 Å outwards, and its 4 nearest F (at first 2.80 Å away) move about 0.15 Å outwards. At a charge of −2, with one unpaired electron and 65% of the atoms' spin on five Y, its 3 nearest Y (at first 2.34 to 2.39 Å away) move about 0.1 Å inwards, its nearest O (at first 2.75 Å away) moves about 0.05 Å outwards, and its 4 nearest F (at first 2.80 Å away) move about 0.2 Å outwards. At a charge of −3, with two unpaired electrons and 55% of the atoms' spin on four Y, its 3 nearest Y (at first 2.34 to 2.39 Å away) move about 0.15 Å inwards, its nearest O (at first 2.75 Å away) moves about 0.05 Å outwards, and its 4 nearest F (at first 2.80 Å away) move by 0.1 to 0.5 Å outwards.", "That near the conduction-band bottom, and at so high a charge, (−1/−2) and (−2/−3) may not lie in the gap at all, given the error of the correction for the cell's size. At a charge of −2 or −3 the defect has more electrons than its kind usually holds. The extra electrons may be trapped on the host's atoms beside it, and no run shows whether they would be lower if trapped far away.", "HSE06 often makes so wide a gap too narrow, by a few tenths of an eV or, in the widest, by over 2 eV, so levels may lie further from one edge or both than is given, and one just inside the true gap may be missed.", "The remaining notes are on the crystal's structure and ground state.", "The crystal lies 19 meV per atom above another structure of this formula, a measured one (COD 2106385) in space group R-3m."]}, "run_times": {"this_property": ["Our DFT code, r²SCAN single point (12 atoms, 60 k-points): 7 s on 4 vCPUs (AMD EPYC).", "Our DFT code, HSE06 single point (12 atoms, 36 k-points): 25 s on 16 vCPUs (AMD EPYC).", "Our DFT code, r²SCAN single point with band energies (12 atoms, 120 k-points, bands at 4 k-points): 13 s on 4 vCPUs (AMD EPYC).", "Our DFT code, r²SCAN DFPT Γ-point phonons, permittivity and Born charges with their ground state (12 atoms, 60 k-points, further k-points of its own for the field's response): 19 s on 16 vCPUs (AMD EPYC).", "pydefect, finite-size charge corrections, 17 runs: 2 to 3 s each on 4 vCPUs, summing to 39 s.", "Its runs, timed or not, include those on the perfect crystal, and the semilocal search for the defect's structures."]}}